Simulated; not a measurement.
{"formula": "Mg2MnO4", "space_group": "P4_122", "property": "refractive index and optical absorption", "method": {"name": "r²SCAN+U by independent particles, moved to HSE06's gap, without excitons, local fields, phonons or spin–orbit coupling", "program": "dft", "known_error": "We have no test on magnets, and in our tests on 54 other crystals with direct gaps over 1.2 eV, it missed the refractive index measured below the gap by 3% on average."}, "notes": ["In a magnet one shift for all transitions is crude, and those within an ion's own shell, which colour many such crystals, are missing.", "The onsets share the error of HSE06's gap. In our tests on 44 magnetic insulators of 3d metals, HSE06 missed the measured gap, mostly an edge of absorption, by 0.7 eV on average, and was usually too wide.", "Coordinates of k are in the reciprocal axes of the conventional cell.", "The remaining notes are on the crystal's structure and ground state.", "In our tests on oxides, the gap in r²SCAN with a U missed measured ones by 0.5 eV on average, and was about as often too wide as too narrow.", "r²SCAN+U can choose the wrong magnetic order, or give one to a crystal that really has none."], "caution": "The crystal's structure or ground state is in some doubt; see the notes after the results.", "values": {"refractive_index_at_long_wavelengths": 2.03, "electronic_permittivity": 4.12, "refractive_index_at_589_nm": 2.1, "refractive_index_at_589_nm_by_polarisation": {"across c": 2.11, "along c": 2.08}, "birefringence_at_long_wavelengths": 0.019, "birefringence_at_589_nm": 0.023, "abbe_number": 20, "onset_of_direct_absorption_at_1_per_μm_eV": 4.11, "onset_above_band_gap_eV": 0.14, "onset_of_direct_absorption_at_10_per_μm_eV": 4.41, "direct_absorption_at_589_nm_per_μm": 0, "efficiency_of_an_ideal_solar_cell_0.5_μm_thick_by_direct_absorption_percent": 0.0}, "structure": {"cell": {"a": 5.904, "c": 8.231}, "sites": [["Mg", "4a", 0, 0.2527, 0], ["Mg", "4c", 0.2496, 0.2496, 0.375], ["Mn", "4b", 0.5, 0.2506, 0], ["O", "8d", 0.0334, 0.2684, 0.7495], ["O", "8d", 0.2657, 0.4827, 0.9817]], "relaxed_in": "r²SCAN+U (U = 1.7 eV on Mn)", "starting_structure": "a guess, made by putting other elements into another crystal's structure, and relaxing or resizing it with learned potentials"}, "ground_state": {"method": "r²SCAN+U", "program": "dft", "energy_above_hull_meV_per_atom": 0, "magnetic_order": "ferromagnetic", "kind_of_order_is_decided_in_this_method": false}, "notes_on_the_results": {"notes": ["Every transition is moved up by 1.27 eV, which makes the least direct gap 4.09 eV, as in HSE06. The band gap in HSE06 is 3.97 eV, and without phonons nothing is absorbed between the two.", "The transition across r²SCAN+U's least direct gap, at a point near k = (0.5, 0.5, 0.27), is weak: its Kane energy 2|p|²/m is 0.04 eV, as a mean over polarisations (0.01 across c and 0.12 along c). That is summed over the 2 transitions within about 0.03 eV of the lowest. The first transition at that point whose mean Kane energy is 1 eV or more lies 0.95 eV higher.", "The polarisations' onsets lie close together: their spread, from where one reaches 1 per μm to where all do, is 0.06 eV.", "Up to 11 eV, the mean ε₂, smoothed by 0.1 eV, has peaks of 6.0 at 5.9 eV, 5.8 at 6.8 eV and 3.2 at 8.4 eV.", "The remaining notes are on the crystal's structure and ground state.", "The magnetic order is undecided, since the lowest states are too close to rank with confidence.", "The gap depends on the order: in r²SCAN+U and on the same k-points, another state, with opposed spins and no net moment, has a gap that is 0.23 eV wider."]}, "run_times": {"this_property": ["HSE06 single point with band energies (28 atoms, 32 k-points, bands at 4 k-points, spin-polarised): 72 s on 16 vCPUs (AMD EPYC).", "r²SCAN+U single point with independent-particle optics (28 atoms, 192 k-points, 48-point k-mesh for the optics, 214 bands, k·p interpolation between the k-points, spin-polarised): 64 s on 16 vCPUs (AMD EPYC).", "r²SCAN+U single point with independent-particle optics (28 atoms, 192 k-points, 1 k-point for the optics, 60 empty bands, spin-polarised): 71 s on 16 vCPUs (AMD EPYC).", "Together these used 55 vCPU-minutes."]}}